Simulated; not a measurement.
{"subject": "A step of wet etching: the Ge–Ge bond of GeH₂(GeH₃)–GeH₃, attacked in water by F⁻, with 1 further water molecule", "context": "The cluster is a free molecule that stands for one site of germanium, with no lattice to hold it. The etchant is met in ammonium fluoride and buffered HF. Clusters and etchants are crossed systematically, so this needn't be a workable etch, and one step's rate isn't a film's etch rate.", "cluster_smiles": "[GeH3][GeH2:1][GeH3:2]", "etchant_smiles": "[F-:3]", "numbered_atoms": "1 is the centre, 2 leaves it, and 3 or an atom like it attacks. Protons on N, O, S and halogens are free to move, so the names are of the starting forms.", "total_charge": -1, "method": {"search": "A learned potential (OrbMol-v2), with a correction for the solvent that we fitted to DFT, searched at random for the complexes, intermediates and saddles, with protons passing directly or by way of the other molecules. It kept only paths on which the named etchant breaks the named bond, though a water may bind the centre too, and which leave the cluster's other bonds whole. So an attack by another of the molecules, on another bond or on a capping group may be faster. Most of that search ran on a quicker network that we taught to copy the potential, which then refined the lowest. All structures are closed shells, so no path by way of radicals, or of the solid's own electrons and holes, was searched.", "structures_and_vibrations": "B3LYP-D4 in PySCF, in a C-PCM continuum of water with SMD's radii (but at least 2 Å for metals), then converged the lowest candidates, followed each saddle downhill to both its ends by relaxations in short steps, and gave the vibrations, by differences of its forces. Its basis is def2-SVP on H to F, and def2-TZVP on heavier atoms without the main groups' f functions, with diffuse functions on N, chalcogens and halogens. Every structure, vibration and energy here is from DFT or beyond. ", "energies": "Final energies are single points by PySCF, in the def2-TZVPD basis with density fitting, in SMD's continuum of water at 25 °C, with SMD18's radii for Br and I and at least 2 Å for each metal. Elements past Kr have def2's scalar-relativistic core potentials, and there is no other relativity, no spin–orbit coupling and no counterpoise correction. The second continuum is C-PCM, with 1.2 times the van der Waals radii (1.32 Å for H, and at least 2.4 Å for metals) and no surface tensions. The values in a vacuum are on the same structures. There most ions with two or more negative charges don't bind their last electrons, which only the basis holds in. CCSD(T) is a composite estimate of its basis limit in a vacuum, with ωB97M-V's solvation energy added: Hartree–Fock in quadruple zeta, MP2's correlation extrapolated from triple and quadruple zeta (both by PySCF), and Psi4's DLPNO-CCSD(T) less its local MP2 in triple zeta, with its normal cut-offs, but for a tight one on pairs and looser ones on triples. The bases are jun-cc-pV(n+d)Z for H, B to F and Al to Cl, cc-pwCVnZ for the d block, and aug-cc-pwCVnZ less its highest diffuse shell for the heavier p block, with core potentials from Cu on. The d block's outer cores and the heavier p block's d shells are correlated, and other cores are frozen. On 14 small reactions of ours, the local approximation was 0.014 eV (0.6% of their mean size) from canonical CCSD(T) on average, and at most 0.04 eV (3%), and bound every complex a little too weakly.", "charges_and_bond_orders": "Charges, Wiberg's bond orders (both in intrinsic atomic orbitals) and frontier levels are ωB97M-V's in SMD. Atoms are numbered by their lines in that point's own structure, and angles are in degrees.", "free_energies": "A free energy adds to each method's energy the zero-point and thermal terms of a rigid rotor and harmonic oscillator, with Grimme's free-rotor entropy for soft modes, at 1 mol/L. Each state is the lowest arrangement that was found for it, with no symmetry number or entropy of conformers, so values are for one bond. Changes of conformer and of hydrogen bonds, the moves of protons away from an intermediate's centre or within the reactants' and products' complexes, and a metal's uptake of water are all taken to be fast.", "barriers_and_rates": "The barrier is the largest rise in free energy along the path, from the separate reactants, their complex, or any intermediate that is reached before that rise's top. B3LYP-D4, with estimated thermal terms, judges which minima off the path are so reached. But where such a minimum seemed deep enough to raise the barrier, and its way in lay within about 30 kJ/mol of that top, ωB97M-V at 25 °C settles it for all methods. Every method's barrier is along the path that is lowest by ωB97M-V, which needn't be its own lowest. Rates are Eyring's, with no tunnelling or recrossing. The continuum is that of pure water at 25 °C at every temperature, which is a rough stand-in for a hot or concentrated bath, and its own entropy is counted in the energy. Bringing molecules together costs a gas's entropy here, so a barrier from the separate reactants probably grows too fast with temperature, by roughly 15 kJ/mol in 100 K, and these rates give no reliable activation energy."}, "known_errors": "These calculations missed their check against measurements, in every method. On 31 measured rates of molecules in water, ωB97M-V's barriers are 13 kJ/mol (17%) off on average, which is over a hundredfold in rate. It orders 49 of 53 clearly different pairs of molecules' rates rightly, but its differences are about as far off as the measured ones are large. Against 19 etch rates of Si, Ge and their compounds, each taken as one site's barrier, it's 27 kJ/mol (30%) off, and orders only 16 of 21 clear pairs rightly, so it doesn't predict selectivities. Its 22 activation energies are 30 kJ/mol (51%) too low on average. No molecule tested an oxidation, fluoride's attack on Si, or any bond of Si or Ge but Si–O, and nothing tested HfO₂, ZrO₂, a low-k film or any III–V compound but AlN. For bonds of Ge, ωB97M-V rightly makes SiGe slower than Si in TMAH, but with a barrier 40 kJ/mol (46%) too high. That of Ge in H₂O₂ is 57 (83%) too high, which wrongly makes it slower than Si there, though it really etches far faster. The continuum alone hydrates a small ion too weakly, so with few waters the separate reactants lie too high, by tens of kJ/mol where there are none, and the levels above them are too low. The barrier can still be much higher, with so little water to carry a proton or hydrate the group that leaves. In our own tests, three new searches in place of the one, with an earlier and less thorough way of following them up, moved 102 barriers by 4 kJ/mol (6%) on average, 13 of them by over 10, and by at most 26. Converging and vibrating the structures again in a triple-zeta basis on every atom moved 21 smaller cases' barriers by 1.2 kJ/mol (1.4%) on average, and by at most 4. The forces leave out the grid's response. Adding it, on a finer grid, moved 34 structures' free energies by 0.3 kJ/mol on average (0.4% of a typical barrier), and by at most 3.", "separate_reactants": {"about": "The zero of every level is the cluster alone at 1 mol/L, and the etchant together with its waters at 1 mol/L, each in the continuum.", "cluster": {"centre": "Ge2", "centre's_charge": 0.15, "centre's_neighbours": [{"atoms": "Ge2–Ge3", "group": "GeH₃, which leaves", "length_ang": 2.437, "bond_order": 0.99, "charge": 0.28}, {"atoms": "Ge2–Ge1", "group": "GeH₃", "length_ang": 2.437, "bond_order": 0.99, "charge": 0.28, "angle_from_the_leaving_atom": 111}, {"atoms": "Ge2–H7", "group": "H", "length_ang": 1.546, "bond_order": 0.97, "charge": -0.08, "angle_from_the_leaving_atom": 110}, {"atoms": "Ge2–H8", "group": "H", "length_ang": 1.546, "bond_order": 0.97, "charge": -0.08, "angle_from_the_leaving_atom": 110}], "highest_filled_eV": -9.348, "lowest_empty_eV": 1.337}, "etchant_with_its_waters": {"molecules": "F⁻ + H₂O", "highest_filled_eV": -10.599}}, "mechanism": "direct: no adduct of the new group was found to lie on the path", "lowest_path_found": [{"point": "the reactants' complex", "molecules": "Ge₃H₈ + F⁻ + H₂O", "free_energy_at_25_C_kJ_per_mol": {"ωB97M-V": 24.2, "PBE0-D3(BJ)": 24.7, "r²SCAN-D4": 23.2, "LC-ωPBE-D3(BJ)": 24.7, "ωB97M-V in C-PCM": 31.1}, "energy_without_thermal_terms_by_ωB97M-V_kJ_per_mol": -13.0, "centre": "Ge2", "centre's_charge": 0.14, "centre's_neighbours": [{"atoms": "Ge2–Ge3", "group": "GeH₃, which leaves", "length_ang": 2.435, "bond_order": 1.0, "charge": 0.27}, {"atoms": "Ge2–Ge1", "group": "GeH₃", "length_ang": 2.435, "bond_order": 1.0, "charge": 0.27, "angle_from_the_leaving_atom": 110}, {"atoms": "Ge2–H9", "group": "H", "length_ang": 1.546, "bond_order": 0.97, "charge": -0.07, "angle_from_the_leaving_atom": 109}, {"atoms": "Ge2–H10", "group": "H", "length_ang": 1.544, "bond_order": 0.97, "charge": -0.08, "angle_from_the_leaving_atom": 110}]}, {"point": "held point 1", "what": "No lower saddle was found for this part, in which Ge2–F4 forms and Ge2–Ge3 breaks. In its place this is the structure relaxed with Ge2–Ge3 held apart, from which DFT falls to the bonded side when it's let go.", "force_left_on_that_bond_eV_per_ang": 0.12, "free_energy_at_25_C_kJ_per_mol": {"ωB97M-V": 93.4, "PBE0-D3(BJ)": 102.2, "r²SCAN-D4": 96.3, "LC-ωPBE-D3(BJ)": 116.2, "ωB97M-V in C-PCM": 94.4}, "energy_without_thermal_terms_by_ωB97M-V_kJ_per_mol": 62.8, "note": "By ωB97M-V, with the thermal terms, it lies under a neighbouring minimum, and so is no barrier from that side.", "centre": "Ge2", "centre's_charge": 0.74, "centre's_neighbours": [{"atoms": "Ge2–Ge3", "group": "GeH₃, which leaves", "length_ang": 3.996, "bond_order": 0.05, "charge": -0.41}, {"atoms": "Ge2–Ge1", "group": "GeH₃", "length_ang": 2.437, "bond_order": 0.97, "charge": 0.26, "angle_from_the_leaving_atom": 72}, {"atoms": "Ge2–F4", "group": "F", "length_ang": 1.828, "bond_order": 0.57, "charge": -0.62, "hydrogen_bonds_accepted": 0, "angle_from_the_leaving_atom": 169}, {"atoms": "Ge2–H9", "group": "H", "length_ang": 1.538, "bond_order": 0.94, "charge": -0.09, "angle_from_the_leaving_atom": 71}, {"atoms": "Ge2–H10", "group": "H", "length_ang": 1.538, "bond_order": 0.94, "charge": -0.1, "angle_from_the_leaving_atom": 89}]}, {"point": "intermediate 1", "what": "an intermediate with the bond broken and a new group on the centre", "molecules": "Ge₂H₅F + GeH₃⁻ + H₂O", "free_energy_at_25_C_kJ_per_mol": {"ωB97M-V": 97.8, "PBE0-D3(BJ)": 104.8, "r²SCAN-D4": 95.2, "LC-ωPBE-D3(BJ)": 124.5, "ωB97M-V in C-PCM": 100.6}, "energy_without_thermal_terms_by_ωB97M-V_kJ_per_mol": 61.3, "centre": "Ge2", "centre's_charge": 0.65, "centre's_neighbours": [{"atoms": "Ge2–Ge3", "group": "GeH₃, which leaves", "length_ang": 3.604, "bond_order": 0.12, "charge": -0.33}, {"atoms": "Ge2–Ge1", "group": "GeH₃", "length_ang": 2.433, "bond_order": 0.97, "charge": 0.27, "angle_from_the_leaving_atom": 82}, {"atoms": "Ge2–F4", "group": "F", "length_ang": 1.916, "bond_order": 0.44, "charge": -0.63, "hydrogen_bonds_accepted": 1, "angle_from_the_leaving_atom": 171}, {"atoms": "Ge2–H9", "group": "H", "length_ang": 1.536, "bond_order": 0.94, "charge": -0.09, "angle_from_the_leaving_atom": 92}, {"atoms": "Ge2–H10", "group": "H", "length_ang": 1.533, "bond_order": 0.94, "charge": -0.09, "angle_from_the_leaving_atom": 77}]}, {"point": "saddle 1", "what": "Between the two ends of its descents, Ge2–O5 forms and H14 moves from O5 to Ge3.", "unstable_mode_per_cm": "1393i", "that_mode_mostly_changes": ["O5–H14", "Ge3–H14"], "free_energy_at_25_C_kJ_per_mol": {"ωB97M-V": 123.1, "PBE0-D3(BJ)": 127.1, "r²SCAN-D4": 109.6, "LC-ωPBE-D3(BJ)": 138.0, "ωB97M-V in C-PCM": 112.3}, "energy_without_thermal_terms_by_ωB97M-V_kJ_per_mol": 95.8, "centre": "Ge2", "centre's_charge": 0.72, "centre's_neighbours": [{"atoms": "Ge2–Ge3", "group": "GeH₄, which leaves", "length_ang": 4.227, "bond_order": 0, "charge": -0.08}, {"atoms": "Ge2–Ge1", "group": "GeH₃", "length_ang": 2.43, "bond_order": 0.97, "charge": 0.24, "angle_from_the_leaving_atom": 71}, {"atoms": "Ge2–F4", "group": "F", "length_ang": 1.975, "bond_order": 0.38, "charge": -0.72, "hydrogen_bonds_accepted": 0, "angle_from_the_leaving_atom": 136}, {"atoms": "Ge2–O5", "group": "OH", "length_ang": 2.122, "bond_order": 0.38, "charge": -0.84, "hydrogen_bonds_accepted": 1, "angle_from_the_leaving_atom": 45}, {"atoms": "Ge2–H9", "group": "H", "length_ang": 1.538, "bond_order": 0.93, "charge": -0.11, "angle_from_the_leaving_atom": 133}, {"atoms": "Ge2–H10", "group": "H", "length_ang": 1.539, "bond_order": 0.93, "charge": -0.12, "angle_from_the_leaving_atom": 68}], "other_changing_bonds": [{"atoms": "Ge3–H14", "length_ang": 1.803, "bond_order": 0.6}, {"atoms": "O5–H14", "length_ang": 1.302, "bond_order": 0.34}], "other_imaginary_modes_counted_as_real_per_cm": ["14i"]}, {"point": "the products' complex", "molecules": "Ge₂H₆OF⁻ + GeH₄", "free_energy_at_25_C_kJ_per_mol": {"ωB97M-V": 46.4, "PBE0-D3(BJ)": 65.0, "r²SCAN-D4": 50.3, "LC-ωPBE-D3(BJ)": 56.3, "ωB97M-V in C-PCM": 47.7}, "energy_without_thermal_terms_by_ωB97M-V_kJ_per_mol": 11.6, "centre": "Ge2", "centre's_charge": 0.74, "centre's_neighbours": [{"atoms": "Ge2–Ge3", "group": "GeH₄, which leaves", "length_ang": 4.119, "bond_order": 0, "charge": 0.38}, {"atoms": "Ge2–Ge1", "group": "GeH₃", "length_ang": 2.434, "bond_order": 0.95, "charge": 0.21}, {"atoms": "Ge2–F4", "group": "F", "length_ang": 2.09, "bond_order": 0.3, "charge": -0.77, "hydrogen_bonds_accepted": 0}, {"atoms": "Ge2–O5", "group": "OH", "length_ang": 1.959, "bond_order": 0.53, "charge": -0.99, "hydrogen_bonds_accepted": 0}, {"atoms": "Ge2–H9", "group": "H", "length_ang": 1.544, "bond_order": 0.91, "charge": -0.14}, {"atoms": "Ge2–H10", "group": "H", "length_ang": 1.541, "bond_order": 0.93, "charge": -0.12}]}], "barrier": {"at_25_C_kJ_per_mol": {"ωB97M-V": 123.1, "PBE0-D3(BJ)": 127.1, "r²SCAN-D4": 109.6, "LC-ωPBE-D3(BJ)": 138.0, "ωB97M-V in C-PCM": 112.3}, "range_over_the_methods_kJ_per_mol": 28.4, "that_range_as_percent_of_ωB97M-V's_barrier": 23, "by_ωB97M-V_it_runs": "from the separate reactants to saddle 1", "its_parts_by_ωB97M-V_kJ_per_mol": {"energy_in_a_vacuum": -34.1, "the_continuum": 130.0, "zero_point_energy": -10.6, "thermal_enthalpy": 2.2, "minus_T_times_entropy": 35.7}, "the_same_rise_by_the_structures'_B3LYP-D4_kJ_per_mol": 133.3}, "rates": [{"celsius": 25, "barrier_by_ωB97M-V_kJ_per_mol": 123.1, "log10_of_the_rate_per_second_with_1_mol_per_L_of_etchant": {"ωB97M-V": -8.8, "PBE0-D3(BJ)": -9.5, "r²SCAN-D4": -6.4, "LC-ωPBE-D3(BJ)": -11.4, "ωB97M-V in C-PCM": -6.9}, "log10_of_the_dilute_rate_constant_from_the_separate_reactants_by_ωB97M-V_L_per_mol_s": -8.8}, {"celsius": 80, "barrier_by_ωB97M-V_kJ_per_mol": 130.1, "log10_of_the_rate_per_second_with_1_mol_per_L_of_etchant": {"ωB97M-V": -6.4, "PBE0-D3(BJ)": -7.0, "r²SCAN-D4": -4.4, "LC-ωPBE-D3(BJ)": -8.6, "ωB97M-V in C-PCM": -4.8}}], "another_path": {"mechanism": "direct: no adduct of the new group was found to lie on the path", "points": ["the reactants' complex", "held point 1", "intermediate 1", {"point": "held point 2", "what": "No lower saddle was found for this part, in which Ge2–O5 forms. In its place this is the structure relaxed with Ge2–O5 held apart, from which DFT falls to the bonded side when it's let go.", "force_left_on_that_bond_eV_per_ang": 0.05, "free_energy_at_25_C_kJ_per_mol": {"ωB97M-V": 98.1, "PBE0-D3(BJ)": 107.8, "r²SCAN-D4": 101.2, "LC-ωPBE-D3(BJ)": 121.1, "ωB97M-V in C-PCM": 99.8}, "energy_without_thermal_terms_by_ωB97M-V_kJ_per_mol": 63.8, "centre": "Ge2", "centre's_charge": 0.74, "centre's_neighbours": [{"atoms": "Ge2–Ge3", "group": "GeH₃, which leaves", "length_ang": 4.279, "bond_order": 0, "charge": -0.42}, {"atoms": "Ge2–Ge1", "group": "GeH₃", "length_ang": 2.436, "bond_order": 0.97, "charge": 0.26, "angle_from_the_leaving_atom": 67}, {"atoms": "Ge2–F4", "group": "F", "length_ang": 1.825, "bond_order": 0.57, "charge": -0.62, "hydrogen_bonds_accepted": 0, "angle_from_the_leaving_atom": 136}, {"atoms": "Ge2–O5", "group": "OH₂", "length_ang": 3.458, "bond_order": 0, "charge": -0.83, "hydrogen_bonds_accepted": 0, "angle_from_the_leaving_atom": 51}, {"atoms": "Ge2–H9", "group": "H", "length_ang": 1.536, "bond_order": 0.94, "charge": -0.09, "angle_from_the_leaving_atom": 54}, {"atoms": "Ge2–H10", "group": "H", "length_ang": 1.54, "bond_order": 0.94, "charge": -0.1, "angle_from_the_leaving_atom": 121}]}, {"point": "intermediate 2", "what": "an intermediate with the bond broken and a new group on the centre", "molecules": "Ge₂H₇OF + GeH₃⁻", "free_energy_at_25_C_kJ_per_mol": {"ωB97M-V": 92.8, "PBE0-D3(BJ)": 103.6, "r²SCAN-D4": 94.2, "LC-ωPBE-D3(BJ)": 117.4, "ωB97M-V in C-PCM": 86.0}, "energy_without_thermal_terms_by_ωB97M-V_kJ_per_mol": 57.8, "centre": "Ge2", "centre's_charge": 0.73, "centre's_neighbours": [{"atoms": "Ge2–Ge3", "group": "GeH₃, which leaves", "length_ang": 4.506, "bond_order": 0, "charge": -0.41}, {"atoms": "Ge2–Ge1", "group": "GeH₃", "length_ang": 2.433, "bond_order": 0.97, "charge": 0.26, "angle_from_the_leaving_atom": 65}, {"atoms": "Ge2–F4", "group": "F", "length_ang": 1.868, "bond_order": 0.5, "charge": -0.66, "hydrogen_bonds_accepted": 0, "angle_from_the_leaving_atom": 134}, {"atoms": "Ge2–O5", "group": "OH₂", "length_ang": 2.528, "bond_order": 0.17, "charge": -0.76, "hydrogen_bonds_accepted": 0, "angle_from_the_leaving_atom": 47}, {"atoms": "Ge2–H9", "group": "H", "length_ang": 1.535, "bond_order": 0.94, "charge": -0.1, "angle_from_the_leaving_atom": 127}, {"atoms": "Ge2–H10", "group": "H", "length_ang": 1.534, "bond_order": 0.94, "charge": -0.1, "angle_from_the_leaving_atom": 62}], "imaginary_modes_counted_as_real_per_cm": ["23i"]}, {"point": "saddle 2", "what": "Between the two ends of its descents, H14 moves from O5 to Ge3.", "unstable_mode_per_cm": "1395i", "that_mode_mostly_changes": ["O5–H14", "Ge3–H14"], "free_energy_at_25_C_kJ_per_mol": {"ωB97M-V": 123.7, "PBE0-D3(BJ)": 127.2, "r²SCAN-D4": 109.9, "LC-ωPBE-D3(BJ)": 138.3, "ωB97M-V in C-PCM": 113.2}, "energy_without_thermal_terms_by_ωB97M-V_kJ_per_mol": 94.1, "centre": "Ge2", "centre's_charge": 0.73, "centre's_neighbours": [{"atoms": "Ge2–Ge3", "group": "GeH₄, which leaves", "length_ang": 4.284, "bond_order": 0, "charge": -0.08}, {"atoms": "Ge2–Ge1", "group": "GeH₃", "length_ang": 2.433, "bond_order": 0.96, "charge": 0.23, "angle_from_the_leaving_atom": 69}, {"atoms": "Ge2–F4", "group": "F", "length_ang": 1.969, "bond_order": 0.38, "charge": -0.72, "hydrogen_bonds_accepted": 0, "angle_from_the_leaving_atom": 137}, {"atoms": "Ge2–O5", "group": "OH", "length_ang": 2.124, "bond_order": 0.37, "charge": -0.83, "hydrogen_bonds_accepted": 1, "angle_from_the_leaving_atom": 43}, {"atoms": "Ge2–H9", "group": "H", "length_ang": 1.537, "bond_order": 0.93, "charge": -0.12, "angle_from_the_leaving_atom": 70}, {"atoms": "Ge2–H10", "group": "H", "length_ang": 1.538, "bond_order": 0.93, "charge": -0.11, "angle_from_the_leaving_atom": 131}], "other_changing_bonds": [{"atoms": "Ge3–H14", "length_ang": 1.801, "bond_order": 0.6}, {"atoms": "O5–H14", "length_ang": 1.305, "bond_order": 0.34}]}, "the products' complex"], "barrier_at_25_C_kJ_per_mol": {"ωB97M-V": 123.7, "PBE0-D3(BJ)": 127.2, "r²SCAN-D4": 109.9, "LC-ωPBE-D3(BJ)": 138.3, "ωB97M-V in C-PCM": 113.2}}, "net_reaction": {"about": "That bond's reaction with the neutral reagent, between separate molecules in the continuum with no explicit water, each at 1 mol/L but for water, which is pure. Against eight measured equilibria, ωB97M-V's net reactions are 28 kJ/mol (109%) too favourable for the four in which HF replaces a borate's OH, and 6 (47%) off on average for the rest. Against the NBS tables (Wagman et al., J. Phys. Chem. Ref. Data 11, Suppl. 2, 1982), ωB97M-V in SMD hydrates a lone HF 14 kJ/mol (43%) too weakly, and a water 4 kJ/mol (16%) too strongly, which by itself makes the side with HF too high.", "smiles": "F + [GeH3][GeH2][GeH3] >> [F][GeH2][GeH3] + [GeH4]", "free_energy_at_25_C_kJ_per_mol": {"ωB97M-V": -25.9, "PBE0-D3(BJ)": -11.1, "r²SCAN-D4": -23.6, "LC-ωPBE-D3(BJ)": -20.6, "CCSD(T)": -14.6, "ωB97M-V in C-PCM": -20.6}, "energy_without_thermal_terms_by_ωB97M-V_kJ_per_mol": -13.9}, "starts_in_the_search": 10829, "series": ["Ge–GeH₃, with H or GeH₃ on the centre, in which what changes is the number of GeH₃ groups on the centre", "Ge(GeH₃)–GeH₃, with H or OH on the centre, in which what changes is the number of OH groups on the centre", "Ge(GeH₃)–GeH₃, with H or F on the centre, in which what changes is the number of F groups on the centre", "MH₂ with two M′H₃ groups, one of which leaves, in which what changes is the elements M and M′", "GeH₂(GeH₃)–GeH₃ with each etchant"], "structures_ang": {"the separate cluster": ["Ge 0.078 -1.775 1.013", "Ge -0.942 0.286 0.205", "Ge 0.616 1.564 -1.163", "H 1.325 -1.458 1.865", "H -0.905 -2.591 1.881", "H 0.518 -2.656 -0.175", "H -2.202 -0.053 -0.624", "H -1.400 1.145 1.406", "H -0.028 2.865 -1.689", "H 1.074 0.728 -2.376", "H 1.867 1.945 -0.344"], "the reactants' complex": ["Ge 1.605 1.413 -1.021", "Ge 1.236 -0.475 0.472", "Ge -0.451 -1.963 -0.459", "F -2.580 -0.237 2.312", "O -2.059 1.663 0.782", "H 2.207 0.929 -2.357", "H 2.568 2.452 -0.407", "H 0.269 2.121 -1.330", "H 2.560 -1.250 0.662", "H 0.796 0.032 1.863", "H -1.697 -1.168 -0.898", "H -0.893 -3.038 0.557", "H 0.115 -2.684 -1.702", "H -2.253 0.865 1.395", "H -1.421 1.340 0.130"], "held point 1": ["Ge -1.793 0.913 -0.207", "Ge 0.387 1.860 0.332", "Ge 0.588 -2.095 0.865", "F 0.110 3.667 0.380", "O 1.352 -0.893 -2.281", "H -2.235 -0.061 0.898", "H -1.738 0.184 -1.559", "H -2.806 2.074 -0.294", "H 0.931 1.582 1.744", "H 1.488 1.744 -0.736", "H 0.309 -1.601 2.361", "H -0.708 -3.032 0.797", "H 1.584 -3.272 1.299", "H 1.397 0.076 -2.250", "H 1.134 -1.146 -1.348"], "intermediate 1": ["Ge 1.381 -0.001 -0.404", "Ge -0.943 0.624 -0.046", "Ge -1.464 -1.920 -2.545", "F -0.689 1.757 1.478", "O 1.414 1.314 3.127", "H 2.305 1.116 0.123", "H 1.649 -0.218 -1.904", "H 1.684 -1.302 0.361", "H -1.598 1.702 -0.923", "H -1.911 -0.342 0.647", "H -2.800 -2.276 -1.721", "H -0.517 -2.637 -1.462", "H -1.319 -0.474 -1.787", "H 0.650 1.477 2.531", "H 2.159 1.181 2.522"], "saddle 1": ["Ge -1.898 0.272 -0.658", "Ge -0.464 -1.685 -0.512", "Ge 1.568 1.607 1.192", "F -2.021 -2.797 -0.026", "O 1.214 -0.504 -1.055", "H -1.191 1.493 -1.279", "H -2.391 0.666 0.751", "H -3.144 -0.052 -1.512", "H -0.182 -2.571 -1.737", "H 0.234 -2.061 0.806", "H 2.904 1.644 2.024", "H 0.513 1.518 2.357", "H 1.432 3.127 0.807", "H 1.405 0.386 -0.124", "H 2.021 -1.043 -1.032"], "the products' complex": ["Ge 0.114 -1.693 1.095", "Ge 0.493 -1.110 -1.238", "Ge -0.869 2.394 0.447", "F -1.103 -2.408 -1.605", "O 2.049 0.052 -0.980", "H 0.273 -3.216 1.317", "H -1.320 -1.325 1.543", "H 1.092 -0.988 2.066", "H -0.386 -0.030 -1.905", "H 1.315 -2.037 -2.153", "H -0.452 2.862 -0.958", "H 0.316 1.688 1.125", "H -2.052 1.419 0.335", "H 1.817 0.776 -0.378", "H -1.286 3.615 1.289"], "held point 2": ["Ge -1.734 0.416 0.683", "Ge -0.243 -1.321 1.516", "Ge 1.039 0.282 -2.239", "F -1.355 -2.666 2.050", "O 2.046 1.196 0.897", "H -1.067 1.793 0.838", "H -3.021 0.376 1.531", "H -2.085 0.164 -0.792", "H 0.661 -2.034 0.499", "H 0.510 -0.990 2.818", "H -0.047 1.182 -3.002", "H 0.274 -1.096 -2.529", "H 2.005 0.158 -3.516", "H 1.765 0.924 -0.018", "H 1.251 1.614 1.264"], "intermediate 2": ["Ge 0.802 1.697 -0.057", "Ge 0.507 0.205 -1.956", "Ge -0.550 -1.570 2.050", "F 2.110 0.551 -2.852", "O -1.697 -0.451 -0.905", "H 1.638 2.910 -0.516", "H 1.556 0.978 1.076", "H -0.555 2.194 0.472", "H -0.463 0.612 -3.074", "H 0.693 -1.306 -1.774", "H -0.302 -0.533 3.245", "H 0.973 -2.064 1.997", "H -1.036 -2.757 3.011", "H -1.450 -0.807 -0.001", "H -2.227 0.340 -0.715"], "saddle 2": ["Ge -1.774 0.222 0.679", "Ge 0.143 -0.907 1.665", "Ge 0.991 0.443 -2.311", "F -1.002 -2.259 2.525", "O 1.507 0.441 0.751", "H -1.510 1.734 0.517", "H -3.040 0.043 1.547", "H -2.079 -0.353 -0.721", "H 0.894 -2.005 0.896", "H 0.695 -0.465 3.031", "H -0.076 1.463 -2.856", "H 0.431 -0.898 -2.913", "H 2.183 0.723 -3.300", "H 1.311 0.464 -0.539", "H 1.326 1.355 1.027"]}, "run_times": ["search by a learned potential (OrbMol-v2) plus a model of solvation, 2 runs (11 to 15 atoms): 83 to 1,048 s each on 16 vCPUs (AMD EPYC).", "convergence of saddles, with the descents to their ends, by B3LYP-D4 in C-PCM water, in PySCF, 4 runs (15 atoms): 145 to 733 s each on 8 vCPUs (AMD EPYC).", "relaxation of the lowest candidates by B3LYP-D4 in C-PCM water, in PySCF, 4 runs (15 atoms): 153 to 294 s each on 8 vCPUs (AMD EPYC, Intel Xeon).", "vibrations by B3LYP-D4 in C-PCM water, in PySCF, 8 runs (15 atoms): 187 to 306 s each on 16 vCPUs (AMD EPYC, Intel Xeon).", "relaxation of the lowest candidates by B3LYP-D4 in C-PCM water, in PySCF, 5 runs (2 to 11 atoms): 12 to 58 s each on 4 vCPUs (AMD EPYC).", "vibrations by B3LYP-D4 in C-PCM water, in PySCF, 5 runs (2 to 11 atoms): 7 to 227 s each on 4 vCPUs (AMD EPYC).", "search by a learned potential (OrbMol-v2) plus a model of solvation, 4 runs (2 to 8 atoms): 11 to 151 s each on 4 vCPUs (AMD EPYC).", "def2-TZVPD single points in PySCF, in four functionals in SMD water, and in ωB97M-V also in C-PCM and a vacuum, 13 runs (2 to 15 atoms): 11 to 335 s each on 4 vCPUs (AMD EPYC, Intel Xeon)."]}